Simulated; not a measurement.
{"material": "amorphous SiO₂/largely crystalline HfO₂ with an oxide layer of 50% Ca and 50% Sc", "family": "dipole layers between amorphous silica and largely crystalline hafnia", "design": {"dopant": "Sc", "codopant": "Ca", "share": 50}, "added_cations_1e14_per_cm2": {"Ca": 3.63, "Sc": 3.63}, "method": "Learned potentials made this structure. NEP89 quenched the two films, and PET-MAD relaxed them, and then, with every mass set to 25 u, melted the middle of the stack at 5000 K, held it at 3200 K for 4.5 ps, cooled it to 1400 K in 9 ps and then to 100 K, and relaxed it. r²SCAN at 500 eV (PAW, Γ point, dipole correction) then relaxed it for up to 12 steps, towards 0.12 eV/Å. Atoms tagged 0 stayed where the potentials put them, and those tagged 2 moved as one body. The undoped stacks' and crystalline oxides' values were calculated beforehand in the DFT code, with the same PAW files. A threshold shift is the vacuum step of a blank, which is the same stack with a layer of HfO₂, less this stack's.", "check_against_measurements": "This method missed its check: for six elements, differences between mean shifts were 0.32 V off, where 0.25 was allowed and predicting no change gives 0.44. That supports a large change's direction, and not its size. The other quantities are unchecked. No measured shift was compared for Ca. Measured with Sc alone, in other stacks: −0.05 V for a whole film of its oxide, with fixed charge taken out (Adachi et al., ECS Transactions 11(4), 157, 2007).", "limits": "There is no silicon channel, gate metal or fixed charge, and the layer was put at the interface by hand. The potentials have no explicit long-range electrostatics. PET-MAD's energies favour large dipoles more than r²SCAN's do, so it probably exaggerates differences between layers. The slab's free faces can set its gap. The melt's height is fixed by an assumed volume for each oxide, which the added thickness mostly repeats.", "note": "This is one small glass. Its step scatters from glass to glass by 0.6 to 1.2 V, depending on the layer, so only the mean of many is a prediction. A state's shares are as the DFT code divides it among the atoms, and another division would give other shares.", "zero_of_the_shifts": "The blank only adds HfO₂ to HfO₂, which should shift nothing, yet its vacuum step lies 0.26 ± 0.05 V from that of the stack with no layer, for an unknown cause. So the zero of these shifts is unsure by about that much, and those from the blank were mostly more negative than the measured ones.", "threshold_shift_of_all_cells_V": {"mean": -0.496, "standard_error": 0.076, "cells": 128, "mean_from_the_stack_with_no_layer": -0.231}, "r2SCAN": {"vacuum_step_hafnia_less_silica_eV": -1.516, "slab_gap_eV": 3.594, "highest_filled_state_shares": {"O": 0.94, "Si": 0.04, "Hf": 0.0, "Sc": 0.0, "Ca": 0.02}, "lowest_empty_state_shares": {"O": 0.36, "Si": 0.0, "Hf": 0.42, "Sc": 0.21, "Ca": 0.01}, "threshold_shift_V": 0.742, "largest_force_left_eV_per_angstrom": 0.066, "dopants": {"Ca": {"effective_coordination_number": 4.45, "oxygen_bond_angstrom": 2.361, "share_of_its_oxygens_on_Si": 0.47, "share_of_its_oxygens_on_Hf": 0.58}, "Sc": {"effective_coordination_number": 5.12, "oxygen_bond_angstrom": 2.107, "share_of_its_oxygens_on_Si": 0.56, "share_of_its_oxygens_on_Hf": 0.44}}, "Si_O_Si_bridges": 41, "oxygens_on_one_Si": 14, "O_O_bonds": 0}, "structure_from_the_learned_potentials": {"cell_angstrom": [10.5, 10.5, 29.0], "elements": "O O O O O O Si O O O O Si O Si O O O O O O Si Si O O O Si O O Si Si O O Si O O O Si Si O O O Si O Si O Si O O O O O Si Si Si O O Si Si O Si O Si O Si O O O Si O O O Si O O O Hf O O O Hf Hf Hf O O O Hf Hf O O O O O O O O O O O Hf O O Hf O Hf O Hf O O Hf Hf O O Hf O O Hf Hf Hf O O O O O Hf Hf Hf O O O O O O Hf O O O Hf Hf O O Hf Hf O O Sc Ca Sc O Ca O O Ca O O O O O Ca O Sc O Sc", "tags": "100011010110110101000100011010111101001101001011100110001101101100100010121122221211212212122221111112212112212121122112222121111212211211122212111111111111111111", "positions_angstrom": [[10.279, 4.85, 12.959], [0.661, 9.747, 8.356], [6.392, 0.08, 6.092], [7.056, 6.276, 7.981], [10.439, 1.726, 12.894], [8.765, 5.764, 9.935], [3.548, 4.322, 8.603], [1.435, 8.15, 14.658], [1.014, 5.761, 5.734], [9.151, 10.492, 10.515], [0.91, 5.656, 16.013], [2.032, 4.522, 6.032], [5.078, 8.955, 10.685], [6.432, 9.586, 10.071], [0.21, 8.219, 6.238], [8.57, 2.31, 9.7], [8.786, 9.761, 7.081], [3.532, 5.322, 9.889], [6.623, 9.384, 8.506], [3.448, 2.837, 9.251], [7.683, 5.137, 8.912], [5.206, 7.992, 14.813], [4.848, 4.446, 7.634], [6.923, 8.059, 6.156], [3.56, 4.6, 5.381], [10.172, 6.517, 9.713], [4.866, 4.65, 12.061], [0.083, 6.417, 8.145], [1.592, 10.153, 9.678], [8.781, 2.547, 8.106], [5.235, 8.697, 13.293], [2.373, 5.192, 12.488], [0.572, 9.131, 15.666], [1.298, 9.141, 17.129], [0.452, 0.403, 5.978], [1.191, 3.242, 11.337], [10.4, 6.648, 6.535], [6.131, 1.59, 6.659], [0.754, 5.728, 10.598], [7.493, 8.739, 10.97], [1.228, 3.154, 5.583], [0.952, 4.726, 11.848], [7.602, 1.926, 7.218], [0.953, 1.858, 6.544], [9.913, 7.966, 10.353], [5.069, 4.354, 6.027], [6.353, 6.691, 11.737], [6.713, 7.916, 15.423], [6.617, 4.591, 10.052], [2.431, 1.623, 7.154], [10.278, 2.245, 7.599], [1.227, 1.67, 11.827], [8.08, 1.18, 10.748], [3.51, 1.493, 8.346], [5.62, 2.829, 5.707], [5.017, 1.381, 7.812], [5.254, 7.861, 11.874], [6.397, 5.064, 11.612], [8.871, 6.285, 6.048], [3.61, 5.538, 11.5], [0.958, 0.992, 10.375], [7.275, 6.494, 6.39], [8.01, 1.603, 12.304], [9.077, 9.031, 11.208], [2.263, 4.556, 7.644], [8.531, 4.134, 7.974], [6.587, 0.667, 10.356], [10.399, 9.663, 6.911], [6.222, 5.468, 5.635], [3.064, 0.186, 9.155], [1.803, 9.014, 10.742], [7.186, 9.444, 6.971], [5.649, 2.706, 14.773], [4.046, 10.153, 23.607], [4.104, 8.638, 15.816], [9.43, 7.841, 19.493], [9.282, 2.507, 21.606], [7.542, 7.713, 23.562], [7.548, 10.156, 23.61], [5.793, 3.754, 23.19], [5.827, 2.266, 19.48], [7.544, 1.096, 22.085], [8.835, 2.574, 14.887], [7.596, 1.361, 19.997], [4.043, 2.46, 23.557], [7.799, 9.152, 16.597], [4.048, 6.34, 22.084], [9.295, 10.476, 21.796], [6.926, 4.401, 16.325], [4.042, 4.904, 23.615], [9.237, 6.604, 17.893], [2.288, 2.5, 21.604], [0.548, 4.9, 23.619], [9.29, 7.754, 21.604], [5.797, 10.477, 21.792], [0.464, 3.783, 19.649], [7.573, 6.878, 19.88], [5.918, 1.656, 17.559], [2.279, 2.563, 19.418], [9.4, 4.087, 17.675], [5.756, 6.199, 18.107], [5.797, 9.006, 23.182], [5.791, 2.504, 21.602], [3.91, 5.204, 18.227], [7.543, 4.905, 23.619], [9.255, 2.691, 19.401], [2.438, 6.676, 17.872], [0.538, 2.458, 23.56], [9.292, 3.755, 23.194], [5.663, 7.783, 19.402], [5.796, 5.225, 21.8], [3.935, 8.965, 19.183], [7.545, 6.344, 22.09], [3.96, 6.518, 19.964], [4.064, 1.251, 19.918], [2.299, 9.002, 23.182], [0.549, 6.338, 22.087], [7.045, 2.256, 15.95], [2.175, 4.024, 17.966], [2.304, 7.749, 21.598], [7.537, 2.462, 23.562], [4.052, 7.711, 23.555], [9.296, 5.228, 21.807], [2.316, 7.917, 19.507], [4.045, 1.091, 22.082], [0.532, 5.269, 18.05], [0.554, 6.526, 19.816], [6.377, 9.038, 18.049], [9.59, 1.517, 17.781], [0.553, 7.708, 23.554], [2.416, 0.995, 12.617], [2.296, 5.222, 21.797], [9.296, 9.007, 23.187], [0.509, 1.298, 19.994], [3.931, 4.992, 16.255], [0.546, 10.149, 23.613], [7.647, 5.286, 17.997], [0.379, 0.066, 18.364], [2.037, 1.236, 17.879], [2.293, 10.474, 21.793], [0.544, 1.09, 22.087], [2.294, 3.754, 23.19], [0.669, 9.08, 19.753], [5.798, 7.753, 21.598], [2.714, 6.732, 15.762], [10.104, 6.632, 14.42], [9.225, 0.407, 13.84], [9.554, 8.465, 15.688], [2.628, 9.335, 12.667], [0.283, 0.187, 15.249], [4.269, 3.665, 19.378], [0.303, 2.439, 16.053], [7.382, 3.822, 19.296], [9.087, 9.373, 18.252], [9.426, 9.162, 12.786], [3.807, 7.12, 11.807], [7.355, 4.513, 12.768], [4.177, 10.399, 17.497], [4.577, 6.526, 14.471], [8.911, 3.281, 13.042], [7.656, 0.274, 15.505], [5.377, 4.657, 14.937]]}, "structure_after_r2SCAN": {"cell_angstrom": [10.5, 10.5, 29.0], "elements": "O O O O O O Si O O O O Si O Si O O O O O O Si Si O O O Si O O Si Si O O Si O O O Si Si O O O Si O Si O Si O O O O O Si Si Si O O Si Si O Si O Si O Si O O O Si O O O Si O O O Hf O O O Hf Hf Hf O O O Hf Hf O O O O O O O O O O O Hf O O Hf O Hf O Hf O O Hf Hf O O Hf O O Hf Hf Hf O O O O O Hf Hf Hf O O O O O O Hf O O O Hf Hf O O Hf Hf O O Sc Ca Sc O Ca O O Ca O O O O O Ca O Sc O Sc", "tags": "100011010110110101000100011010111101001101001011100110001101101100100010121122221211212212122221111112212112212121122112222121111212211211122212111111111111111111", "positions_angstrom": [[10.294, 4.728, 12.754], [0.661, 9.747, 8.356], [6.392, 0.08, 6.092], [7.056, 6.276, 7.981], [10.648, 1.791, 12.862], [8.774, 5.69, 9.964], [3.548, 4.322, 8.603], [1.644, 7.932, 14.293], [1.014, 5.761, 5.734], [9.102, 10.396, 10.289], [1.045, 5.368, 15.545], [2.032, 4.522, 6.032], [5.048, 8.981, 10.625], [6.394, 9.648, 10.045], [0.21, 8.219, 6.238], [8.62, 2.32, 9.706], [8.786, 9.761, 7.081], [3.547, 5.335, 9.875], [6.623, 9.384, 8.506], [3.448, 2.837, 9.251], [7.683, 5.137, 8.912], [5.454, 7.734, 14.592], [4.848, 4.446, 7.634], [6.923, 8.059, 6.156], [3.56, 4.6, 5.381], [10.17, 6.459, 9.692], [4.867, 4.582, 12.002], [0.083, 6.417, 8.145], [1.588, 10.142, 9.661], [8.781, 2.547, 8.106], [5.516, 8.599, 13.165], [2.39, 5.311, 12.484], [0.849, 8.912, 15.333], [1.571, 8.854, 16.798], [0.452, 0.403, 5.978], [1.503, 3.242, 11.284], [10.4, 6.648, 6.535], [6.131, 1.59, 6.659], [0.805, 5.693, 10.522], [7.414, 8.778, 11.005], [1.228, 3.154, 5.583], [1.052, 4.687, 11.754], [7.602, 1.926, 7.218], [0.953, 1.858, 6.544], [9.847, 7.912, 10.262], [5.069, 4.354, 6.027], [6.428, 6.582, 11.491], [6.981, 7.596, 15.151], [6.616, 4.464, 9.966], [2.431, 1.623, 7.154], [10.278, 2.245, 7.599], [1.397, 1.67, 11.772], [8.124, 1.127, 10.659], [3.51, 1.493, 8.346], [5.62, 2.829, 5.707], [5.017, 1.381, 7.812], [5.43, 7.828, 11.729], [6.403, 4.96, 11.502], [8.871, 6.285, 6.048], [3.653, 5.566, 11.477], [0.945, 0.976, 10.372], [7.275, 6.494, 6.39], [8.19, 1.452, 12.228], [9.045, 8.996, 11.1], [2.263, 4.556, 7.644], [8.531, 4.134, 7.974], [6.582, 0.722, 10.324], [10.399, 9.663, 6.911], [6.222, 5.468, 5.635], [3.064, 0.186, 9.155], [1.774, 8.98, 10.703], [7.186, 9.444, 6.971], [5.843, 2.382, 14.314], [4.206, 9.819, 23.116], [4.324, 8.339, 15.57], [9.596, 7.543, 19.028], [9.442, 2.173, 21.115], [7.702, 7.379, 23.071], [7.708, 9.822, 23.119], [5.953, 3.42, 22.699], [5.978, 1.975, 19.015], [7.705, 0.762, 21.594], [9.003, 2.359, 14.705], [7.756, 1.062, 19.506], [4.204, 2.126, 23.066], [7.999, 8.913, 16.267], [4.208, 6.007, 21.593], [9.455, 10.143, 21.305], [7.038, 4.12, 15.889], [4.203, 4.57, 23.124], [9.376, 6.378, 17.374], [2.448, 2.166, 21.114], [0.708, 4.566, 23.129], [9.45, 7.42, 21.113], [5.957, 10.144, 21.302], [0.643, 3.484, 19.174], [7.736, 6.508, 19.39], [5.992, 1.336, 17.119], [2.45, 2.288, 18.937], [9.529, 3.848, 17.272], [5.882, 5.917, 17.601], [5.958, 8.672, 22.691], [5.951, 2.17, 21.111], [4.061, 4.89, 17.682], [7.703, 4.571, 23.128], [9.399, 2.417, 18.924], [2.605, 6.351, 17.355], [0.698, 2.124, 23.069], [9.452, 3.421, 22.703], [5.802, 7.455, 18.939], [5.957, 4.891, 21.309], [4.101, 8.644, 18.771], [7.705, 6.01, 21.599], [4.092, 6.177, 19.468], [4.218, 0.94, 19.438], [2.459, 8.669, 22.692], [0.709, 6.004, 21.596], [7.15, 1.998, 15.599], [2.3, 3.711, 17.435], [2.464, 7.416, 21.107], [7.698, 2.128, 23.072], [4.212, 7.377, 23.064], [9.456, 4.894, 21.316], [2.47, 7.609, 18.991], [4.205, 0.758, 21.591], [0.688, 4.986, 17.58], [0.712, 6.219, 19.319], [6.577, 8.768, 17.698], [9.789, 1.263, 17.332], [0.714, 7.375, 23.063], [2.611, 0.966, 12.493], [2.457, 4.888, 21.306], [9.456, 8.673, 22.696], [0.685, 1.001, 19.534], [4.057, 4.632, 15.718], [0.706, 9.816, 23.122], [7.785, 5.031, 17.536], [0.546, -0.204, 17.943], [2.195, 0.978, 17.411], [2.453, 10.14, 21.303], [0.704, 0.756, 21.596], [2.454, 3.42, 22.699], [0.83, 8.768, 19.318], [5.958, 7.419, 21.107], [2.873, 6.367, 15.233], [10.179, 6.524, 14.131], [9.412, 0.322, 13.713], [9.805, 8.337, 15.384], [2.882, 9.298, 12.485], [0.605, -0.019, 14.96], [4.399, 3.359, 18.864], [0.688, 2.225, 15.656], [7.49, 3.52, 18.792], [9.252, 9.144, 17.903], [9.484, 9.126, 12.637], [3.943, 7.127, 11.738], [7.31, 4.391, 12.697], [4.284, 10.132, 17.124], [4.848, 6.305, 14.139], [8.982, 3.176, 12.935], [7.847, 0.037, 15.181], [5.564, 4.342, 14.4]]}, "run_times": ["melt and quench of 2 cells with the learned potential PET-MAD, 64 runs (162 atoms): 2,606 to 8,072 s each on 4 vCPUs (AMD EPYC, Intel Xeon).", "r²SCAN relaxation, 128 runs (162 atoms): 84 to 991 s each on 16 vCPUs (AMD EPYC, Intel Xeon).", "HSE06 single point, 4 runs (162 atoms): 425 to 813 s each on 16 vCPUs (AMD EPYC, Intel Xeon)."]}